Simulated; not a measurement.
{"formula": "Fe2Rh7Pt2", "space_group": "P-1", "property": "altermagnetism and spin splitting", "method": {"name": "r²SCAN", "program": "dft", "known_error": "Its classing of a given order agreed with a second analysis for all 137 antiferromagnets in our tests, so it is as sure as the calculated order and structure."}, "notes": ["These values belong to the calculated collinear order, which may well not be the real one, and another order would have others.", "In the calculated order, spins are parallel out to 3.73 Å, and opposed in all of the Fe–Fe pairs at 4.61 Å and in 2/3 at 4.66 Å. The real crystal's pattern can be another.", "The values leave out spin–orbit coupling.", "The remaining notes are on the crystal's structure and ground state.", "r²SCAN puts the magnetic metals Cr, Fe and Co too low in energy beside many of their compounds, so one that has been made can seem unstable, most of all where that element is among its competing phases.", "r²SCAN can give a metal moments that are too large, or that the real one lacks, and can choose the wrong order."], "structure": {"cell": {"a": 4.657, "b": 6.032, "c": 6.046, "alpha": 107.54, "beta": 105.07, "gamma": 97.62}, "sites": [["Fe", "2i", 0.4547, 0.0936, 0.8105], ["Rh", "1a", 0, 0, 0], ["Rh", "2i", 0.0927, 0.8219, 0.3661], ["Rh", "2i", 0.2712, 0.4551, 0.0895], ["Rh", "2i", 0.3661, 0.268, 0.4559], ["Pt", "2i", 0.1921, 0.6486, 0.7376]], "relaxed_in": "r²SCAN", "starting_structure": "a calculated one from the Alexandria database"}, "values": {"is_altermagnet": false, "largest_spin_moment_within_a_sphere_μB": 3.38}, "ground_state": {"method": "r²SCAN", "program": "dft", "energy_above_hull_meV_per_atom": 51, "magnetic_order": "antiferromagnetic"}, "notes_on_the_results": {"notes": ["It isn't an altermagnet, since a translation takes one spin's atoms to the other's, which makes the two spins' bands the same at every k-point. None of the orders that were searched is one."]}}